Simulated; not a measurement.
{"formula": "NbTe3", "space_group": "P2_1/m", "property": "orbital make-up of the electronic states", "method": {"name": "r²SCAN+rVV10, with Löwdin's projections of the states", "program": "our DFT code", "known_error": "In our tests on 61 crystals, our DFT code and VASP agreed within 0.05 eV on a centre and 1 point on a share nine times in ten, but another choice of orbitals often changes a share by 10 to 60% of itself, and typically moves a centre by 0.1 eV, or by 0.3 for an early metal's d and 0.7 for a metal's p."}, "notes": ["Our DFT code projects the states on free atoms' orbitals, made orthogonal by Löwdin's method, and our own script averages over energy, so counts and shares are approximate.", "A shell's centre is the mean energy of the middle 80% of its filled states, over all its element's atoms, and its marks are the means around their 10% and 90% points. Its count includes its share of the bonds, so a formally empty shell has one too.", "Energies are from the Fermi level, and states are counted down to −17 eV. A shell may have gaps between its marks, so its centre is a mean and needn't be a level. Weight in a distant band can pull a mark far out, and the centre too.", "Densities of states are of both spins, and are converged to about 5%, except beside narrow peaks and in dips. Those at the Fermi level are averaged over about 0.1 eV, so beside a steep edge they take in its tail.", "The rest of the states lies in shells that aren't named, such as most elements' outer s, or in no orbital, as between the atoms. Most metals' empty p shells aren't projected on, so their neighbours' counts and shares take in part of that weight.", "These states are calculated without spin–orbit coupling, which would split Te 5p."], "structure": {"cell": {"a": 5.911, "b": 3.708, "c": 10.08, "beta": 97.9}, "sites": [["Nb", "2e", 0.2087, 0.25, 0.3311], ["Te", "2e", 0.072, 0.25, 0.8322], ["Te", "2e", 0.5876, 0.25, 0.8332], ["Te", "2e", 0.7392, 0.25, 0.4522]], "relaxed_in": "r²SCAN+rVV10", "starting_structure": "a calculated one from the Alexandria database"}, "values": {"filled_shells": {"Nb 4d": {"electrons_per_atom": 4.2, "centre_eV": -3.04, "lower_mark_eV": -7.6, "upper_mark_eV": -1.0}, "Te 5s": {"electrons_per_atom": 1.8, "centre_eV": -11.85, "lower_mark_eV": -13.4, "upper_mark_eV": -7.3}, "Te 5p": {"electrons_per_atom": 4.1, "centre_eV": -3.57, "lower_mark_eV": -6.2, "upper_mark_eV": -1.4}}, "states_at_the_fermi_level_per_eV_per_atom": 0.35, "mean_states_per_eV_per_atom_in_ranges_from_the_fermi_level": {"−1.5 to 0 eV": 0.34, "−0.3 to 0 eV": 0.31, "0 to 0.3 eV": 0.54, "0 to 1.5 eV": 0.77}, "shares_at_the_fermi_level_percent": {"Te 5p": 47, "Nb 4d": 45, "Te 5s": 3, "the rest": 4}, "states_at_the_fermi_level_per_eV_per_atom_of_its_element": {"Nb 4d": 0.63, "Te 5s": 0.015, "Te 5p": 0.22}}, "ground_state": {"method": "r²SCAN+rVV10", "program": "our DFT code", "energy_above_hull_meV_per_atom": 57, "magnetic_order": "none"}, "notes_on_the_results": {"notes": ["Within 1.5 eV of the Fermi level the density of states, per eV and atom and averaged over about 0.1 eV, is highest (1.00) at +1.05 eV. Within 1.5 eV of the Fermi level it is lowest (0.26) at −0.80 eV.", "The remaining notes are on the crystal's structure and ground state.", "Another structure of this formula, one built by analogy with a form of NbSe₃, in space group P2_1/m too but with its atoms arranged differently, lies 42 meV per atom below the crystal."]}, "run_times": {"this_property": ["Our DFT code, r²SCAN+rVV10 single point with density of states (8 atoms, 240 k-points, 1,386-point k-mesh for the density of states): 33 s on 16 vCPUs (AMD EPYC)."]}}